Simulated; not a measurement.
{"formula": "La4SnSi", "space_group": "P2_1/m", "property": "relaxed structure and formation energy", "method": {"name": "r²SCAN", "program": "dft", "known_error": "On alloys and other crystals with few anions or none in our tests, it missed measured formation enthalpies by 0.05 eV per atom and volumes by 1.5% on average. Its competing phases and elements may have used any of our builds. Put on one zero, their energies agreed within 0.13 meV per atom in nine of ten, but about one magnetic run in fifty ended in another state."}, "notes": ["A learned potential took the relaxation's first steps, and DFT finished it. No distortion of lower symmetry was looked for, except any that an order of spins or orbitals brings, so the crystal may be unstable against one.", "The values with spin–orbit coupling rest on a further run, with no atom moved and the spins started along c. All the others leave it out.", "The hull is built from a list of measured and predicted phases of these elements, in the same method. Most of those were relaxed by a learned potential and then loosely by DFT, which in a few left the potential's cell as it was.", "The states at the Fermi level are averaged over about 0.1 eV.", "A label such as La1 counts that element's sites, in the structure's order.", "The formation energy is relative to double hcp La, grey Sn and diamond Si.", "Our list of phases has no other structure of this formula, so none was compared.", "r²SCAN puts grey tin, the reference for Sn, about 0.1 eV per atom too far below white tin, the metal (against the real difference in Mehl et al., arXiv:2010.07168). So a metal's formation energy can be about 0.1 eV too high for each Sn atom, as our fit to measured intermetallics also finds, with a wide scatter. That changes its energy above the hull only where elemental Sn is a competing phase.", "r²SCAN can give a metal moments that are too large, or that the real one lacks, and can choose the wrong order."], "caution": "Some of these results are doubtful; see the notes after them.", "values": {"formation_energy_eV_per_atom": -0.633, "energy_above_hull_meV_per_atom": 62, "cohesive_energy_eV_per_atom": 4.57, "band_gap_eV": 0.0, "states_at_fermi_level_per_eV_per_atom": 0.89, "unenhanced_sommerfeld_coefficient_mJ_per_K2_per_mol_of_atoms": 2.11, "density_g_per_cm3": 6.21, "volume_Å3_per_atom": 31.3, "magnetic_order": "ferromagnetic", "kind_of_order_is_decided_in_this_method": false, "net_moment_μB_per_formula_unit": 0.17, "formation_energy_with_spin_orbit_eV_per_atom": -0.634, "band_gap_with_spin_orbit_eV": 0.0, "dimensions_of_bonding": 3, "is_polar": false, "nearest_neighbours_Å": {"La–Si": 3.0, "La–Sn": 3.32}, "neighbours": {"La1": "4 Si (1 at 3.00, 1 at 3.24 and 2 at 3.68 Å), 1 Sn at 3.32 Å and 9 La at 3.61 to 4.09 Å", "La2": "1 Si at 3.18 Å, 4 Sn (1 at 3.51, 2 at 3.54 and 1 at 3.55 Å) and 7 La (4 at 3.71, 2 at 3.72 and 1 at 4.03 Å)", "La3": "2 Si at 3.08 and 3.18 Å, 7 La (1 at 3.18 and 6 at 3.61 to 3.85 Å) and 3 Sn (1 at 3.52, 1 at 3.67 and 1 at 3.72 Å)", "Sn": "11 La at 3.32 to 3.72 Å", "Si": "9 La (7 at 3.00 to 3.24 and 2 at 3.68 Å)"}, "lowest_mixture_of_other_formulas": [{"formula": "La6Sn2Si", "space_group": "P-62m", "share_of_atoms": 0.75, "formation_energy_eV_per_atom": -0.726, "structure_is_from": "Alexandria"}, {"formula": "La5Si3", "space_group": "I4/mcm", "share_of_atoms": 0.222, "formation_energy_eV_per_atom": -0.676, "structure_is_from": "the Materials Project"}, {"formula": "La", "share_of_atoms": 0.028}], "energy_above_that_mixture_meV_per_atom": 62}, "structure": {"cell": {"a": 5.977, "b": 7.031, "c": 9.109, "beta": 101.16}, "sites": [["La", "2e", 0.1629, 0.25, 0.0477], ["La", "2e", 0.7917, 0.25, 0.6279], ["La", "4f", 0.3285, 0.5238, 0.7475], ["Sn", "2e", 0.2255, 0.25, 0.4181], ["Si", "2e", 0.6551, 0.25, 0.9478]], "relaxed_in": "r²SCAN", "before_relaxation": {"source": "a calculated one from the Alexandria database", "space_group": "P2_1/m", "cell": {"a": 5.915, "b": 7.024, "c": 9.045, "beta": 100.5}, "sites": [["La", "2e", 0.1616, 0.25, 0.0477], ["La", "2e", 0.7893, 0.25, 0.6266], ["La", "4f", 0.3291, 0.5257, 0.7493], ["Sn", "2e", 0.2266, 0.25, 0.4184], ["Si", "2e", 0.6527, 0.25, 0.9489]]}}, "notes_on_the_results": {"notes": ["The magnetic order is undecided, since a rougher run with opposed spins, which are slight within the atomic spheres, ended near or below parallel spins and wasn't followed up.", "Its states at the Fermi level have no value with spin–orbit coupling, since the ground state and the further runs with it and without it don't all have the same net moment, which may or may not be the coupling's doing."]}, "run_times": {"relaxation_and_ground_state": ["The learned potential PET-MAD, first guess at the structure, which DFT may not use (12 atoms): 10 s on 4 vCPUs (Intel Xeon).", "r²SCAN single point, 2 runs (12 atoms): 23 s (126 k-points, light settings) and 29 s (24 k-points, spin-polarised) on 4 vCPUs (AMD EPYC).", "r²SCAN single point, 10 runs: from 20 s (12 atoms, 270 k-points) to 2.2 min (12 atoms, 126 k-points, spin-polarised, light settings) on 16 vCPUs (AMD EPYC), summing to 10 min.", "r²SCAN relaxation, 3 runs (12 atoms, 112 k-points): from 27 s (7 steps) to 96 s (spin-polarised, 8 steps) on 16 vCPUs (AMD EPYC), summing to 3.4 min.", "r²SCAN single point with band energies (12 atoms, 270 k-points, bands at 201 k-points, spin-polarised): 2.0 min on 16 vCPUs (AMD EPYC).", "r²SCAN single point with density of states (12 atoms, 60 k-points, 480-point k-mesh for the density of states, spin-polarised): 40 s on 16 vCPUs (AMD EPYC).", "r²SCAN+SOC single point with density of states (12 atoms, 60 k-points, 480-point k-mesh for the density of states): 3.4 min on 16 vCPUs (AMD EPYC).", "Together these used 5.4 vCPU-hours."]}}